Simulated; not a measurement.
{"material": "amorphous SiO₂/largely crystalline HfO₂ with an oxide layer of 75% Al and 25% Y", "family": "dipole layers between amorphous silica and largely crystalline hafnia", "design": {"dopant": "Al", "codopant": "Y", "share": 25}, "added_cations_1e14_per_cm2": {"Al": 5.44, "Y": 1.81}, "method": "Learned potentials made this structure. NEP89 quenched the two films, and PET-MAD relaxed them, and then, with every mass set to 25 u, melted the middle of the stack at 5000 K, held it at 3200 K for 4.5 ps, cooled it to 1400 K in 9 ps and then to 100 K, and relaxed it. r²SCAN at 500 eV (PAW, Γ point, dipole correction) then relaxed it for up to 12 steps, towards 0.12 eV/Å. Atoms tagged 0 stayed where the potentials put them, and those tagged 2 moved as one body. The undoped stacks' and crystalline oxides' values were calculated beforehand in the DFT code, with the same PAW files. A threshold shift is the vacuum step of a blank, which is the same stack with a layer of HfO₂, less this stack's.", "check_against_measurements": "This method missed its check: for six elements, differences between mean shifts were 0.32 V off, where 0.25 was allowed and predicting no change gives 0.44. That supports a large change's direction, and not its size. The other quantities are unchecked. Measured with Al alone, in other stacks: +40 mV for each 10¹⁴/cm² (Suarez-Segovia et al., IEEE Electron Device Letters), and +0.12 V for 0.56 nm of its oxide (Zheng et al., IEEE Transactions on Electron Devices, 2022). Measured with Y alone, in other stacks: −0.14 V for 0.1 nm of its oxide, and −0.22 V for 0.7 nm (Zheng et al., IEEE Transactions on Electron Devices, 2022).", "limits": "There is no silicon channel, gate metal or fixed charge, and the layer was put at the interface by hand. The potentials have no explicit long-range electrostatics. PET-MAD's energies favour large dipoles more than r²SCAN's do, so it probably exaggerates differences between layers. The slab's free faces can set its gap. The melt's height is fixed by an assumed volume for each oxide, which the added thickness mostly repeats.", "note": "This is one small glass. Its step scatters from glass to glass by 0.6 to 1.2 V, depending on the layer, so only the mean of many is a prediction. A state's shares are as the DFT code divides it among the atoms, and another division would give other shares.", "zero_of_the_shifts": "The blank only adds HfO₂ to HfO₂, which should shift nothing, yet its vacuum step lies 0.26 ± 0.05 V from that of the stack with no layer, for an unknown cause. So the zero of these shifts is unsure by about that much, and those from the blank were mostly more negative than the measured ones. This layer's mean shift is negative from the blank and positive from the stack with no layer, so the calculation doesn't show which way it moves a threshold.", "threshold_shift_of_all_cells_V": {"mean": -0.074, "standard_error": 0.081, "cells": 128, "mean_from_the_stack_with_no_layer": 0.19}, "r2SCAN": {"vacuum_step_hafnia_less_silica_eV": -1.433, "slab_gap_eV": 4.234, "highest_filled_state_shares": {"O": 0.95, "Si": 0.0, "Hf": 0.03, "Al": 0.01, "Y": 0.0}, "lowest_empty_state_shares": {"O": 0.38, "Si": 0.0, "Hf": 0.61, "Al": 0.0, "Y": 0.0}, "threshold_shift_V": 0.262, "largest_force_left_eV_per_angstrom": 0.105, "dopants": {"Al": {"effective_coordination_number": 3.88, "oxygen_bond_angstrom": 1.777, "share_of_its_oxygens_on_Si": 0.4, "share_of_its_oxygens_on_Hf": 0.55}, "Y": {"effective_coordination_number": 4.78, "oxygen_bond_angstrom": 2.222, "share_of_its_oxygens_on_Si": 0.89, "share_of_its_oxygens_on_Hf": 0.33}}, "Si_O_Si_bridges": 38, "oxygens_on_one_Si": 20, "O_O_bonds": 0}, "structure_from_the_learned_potentials": {"cell_angstrom": [10.5, 10.5, 29.0], "elements": "O O O O O Si Si O O O O O O O Si O O Si O O O Si Si Si Si O O Si O O O Si O Si O O O O O O O Si O O O Si O Si O O Si Si O O Si O Si O O Si Si O O O Si O Si O O Si O Si Hf Hf Hf Hf Hf O O O O Hf O O Hf O Hf Hf Hf O O O O Hf O Hf O O O O O O O O O O O O O O O Hf Hf O Hf O Hf O O O Hf O Hf O O O O Hf O Hf O Hf Hf Hf O O O O O O O O O Hf Al Y O Al O Al O O O O Y O O Al Al O O O O Al", "tags": "11101111001111100001111010001011000001101101100001000001001011000110000121212121212221212211122211122221221121121221221211112211111121221221221111111111111111111111", "positions_angstrom": [[5.003, 7.261, 11.703], [2.58, 7.611, 10.714], [2.701, 3.384, 12.386], [6.349, 4.383, 5.952], [6.817, 8.968, 9.533], [3.425, 7.368, 12.129], [3.525, 5.164, 16.18], [4.629, 4.827, 10.862], [3.03, 7.819, 6.304], [0.044, 4.913, 8.683], [1.335, 1.272, 12.054], [7.908, 2.653, 12.324], [7.947, 0.691, 10.395], [7.045, 3.714, 14.656], [0.972, 10.37, 11.414], [4.617, 9.996, 6.473], [5.6, 1.878, 5.958], [1.66, 4.864, 8.739], [2.139, 3.711, 7.707], [2.872, 5.883, 12.502], [7.892, 9.434, 12.202], [7.898, 2.273, 10.719], [2.493, 8.805, 9.632], [7.954, 4.515, 6.216], [5.801, 5.99, 11.014], [3.749, 8.804, 8.653], [10.024, 2.492, 7.638], [2.183, 3.877, 6.086], [6.579, 2.881, 10.044], [4.959, 3.397, 8.032], [0.065, 0.254, 10.14], [10.128, 5.397, 14.711], [3.728, 3.622, 5.656], [8.817, 10.15, 6.352], [9.662, 0.844, 5.621], [1.021, 2.878, 5.49], [1.15, 9.013, 8.651], [1.991, 1.549, 14.523], [6.389, 6.446, 9.549], [2.187, 6.271, 8.144], [6.91, 5.396, 12.021], [3.139, 4.648, 11.486], [5.723, 0.973, 8.431], [9.222, 8.678, 10.08], [2.476, 10.056, 10.725], [6.803, 7.678, 8.503], [1.872, 5.429, 5.677], [10.202, 9.527, 9.135], [5.679, 7.827, 7.334], [0.442, 9.181, 12.361], [5.149, 3.364, 6.404], [10.038, 2.383, 6.01], [9.385, 9.998, 7.854], [8.171, 4.303, 7.832], [5.798, 0.552, 6.849], [4.104, 2.049, 10.186], [9.48, 3.697, 8.58], [8.848, 3.365, 5.47], [1.326, 9.546, 14.945], [4.233, 8.568, 7.139], [7.911, 9.555, 10.61], [9.167, 3.09, 10.06], [7.244, 10.468, 6.469], [8.555, 5.945, 5.7], [9.135, 7.288, 6.419], [2.1, 5.247, 16.947], [5.304, 2.34, 9.201], [8.223, 7.359, 7.778], [0.26, 7.228, 6.597], [1.817, 6.752, 6.632], [8.934, 8.699, 5.618], [0.726, 0.579, 14.958], [0.931, 1.398, 23.094], [4.865, 4.954, 19.362], [3.525, 3.148, 22.009], [10.038, 8.458, 19.411], [8.774, 6.648, 21.985], [3.614, 3.808, 15.318], [2.409, 4.897, 21.713], [8.857, 6.782, 19.904], [7.654, 4.899, 21.701], [0.58, 6.544, 17.224], [4.896, 3.152, 23.482], [7.338, 10.142, 23.519], [6.19, 1.396, 23.105], [9.081, 10.441, 19.769], [3.526, 6.65, 22.006], [6.561, 3.714, 16.85], [8.772, 10.148, 21.984], [2.082, 3.146, 23.53], [4.316, 8.823, 17.452], [9.256, 8.95, 14.678], [9.388, 5.871, 16.043], [6.191, 4.898, 23.102], [10.14, 3.148, 23.46], [0.935, 4.895, 23.096], [7.296, 0.492, 14.484], [6.081, 0.205, 18.717], [4.746, 4.814, 17.294], [4.935, 1.404, 21.523], [4.936, 8.398, 21.522], [7.339, 6.648, 23.516], [2.081, 6.648, 23.522], [0.395, 3.961, 15.162], [7.655, 8.397, 21.698], [10.183, 1.401, 21.504], [0.231, 1.19, 16.348], [4.326, 10.226, 15.327], [10.183, 8.402, 21.506], [3.807, 3.296, 19.839], [3.599, 1.467, 17.45], [6.192, 8.395, 23.1], [3.28, 8.476, 15.471], [7.339, 3.149, 23.518], [0.934, 8.399, 23.093], [1.993, 8.05, 16.987], [3.524, 10.151, 22.005], [4.895, 10.151, 23.477], [8.438, 2.956, 17.309], [2.08, 10.149, 23.526], [4.456, 1.4, 19.2], [6.881, 8.488, 16.236], [7.785, 1.304, 18.687], [9.656, 8.189, 17.45], [10.142, 6.649, 23.46], [4.895, 6.65, 23.482], [9.404, 4.818, 13.36], [5.87, 10.027, 16.713], [1.062, 7.215, 19.117], [2.898, 8.452, 18.879], [6.865, 5.103, 18.585], [8.696, 4.868, 19.342], [8.772, 3.149, 21.986], [3.795, 1.835, 15.476], [2.407, 1.4, 21.71], [10.183, 4.896, 21.508], [8.083, 0.084, 17.14], [2.41, 8.402, 21.712], [4.933, 4.903, 21.523], [3.596, 10.157, 19.849], [10.139, 10.154, 23.459], [7.654, 1.397, 21.707], [3.805, 6.638, 19.654], [10.467, 3.024, 17.12], [7.717, 4.296, 13.066], [3.542, 1.368, 12.016], [10.023, 0.88, 13.86], [0.323, 8.416, 13.944], [8.568, 2.968, 19.931], [8.541, 8.995, 16.338], [3.884, 6.569, 15.484], [0.582, 6.716, 14.388], [1.082, 9.815, 19.423], [6.11, 2.678, 18.593], [0.624, 2.96, 13.142], [3.17, 8.356, 13.371], [4.898, 1.859, 13.652], [8.551, 10.229, 13.617], [0.267, 0.831, 19.832], [10.29, 4.846, 18.21], [5.871, 1.951, 16.101], [2.082, 4.614, 10.25], [0.46, 2.157, 18.782], [6.505, 1.991, 14.337]]}, "structure_after_r2SCAN": {"cell_angstrom": [10.5, 10.5, 29.0], "elements": "O O O O O Si Si O O O O O O O Si O O Si O O O Si Si Si Si O O Si O O O Si O Si O O O O O O O Si O O O Si O Si O O Si Si O O Si O Si O O Si Si O O O Si O Si O O Si O Si Hf Hf Hf Hf Hf O O O O Hf O O Hf O Hf Hf Hf O O O O Hf O Hf O O O O O O O O O O O O O O O Hf Hf O Hf O Hf O O O Hf O Hf O O O O Hf O Hf O Hf Hf Hf O O O O O O O O O Hf Al Y O Al O Al O O O O Y O O Al Al O O O O Al", "tags": "11101111001111100001111010001011000001101101100001000001001011000110000121212121212221212211122211122221221121121221221211112211111121221221221111111111111111111111", "positions_angstrom": [[5.006, 7.336, 11.63], [2.552, 7.643, 10.683], [2.799, 3.442, 12.355], [6.349, 4.383, 5.952], [6.83, 8.976, 9.531], [3.432, 7.441, 12.068], [3.647, 5.405, 15.954], [4.662, 4.883, 10.839], [3.03, 7.819, 6.304], [0.044, 4.913, 8.683], [1.376, 1.424, 11.873], [7.879, 2.746, 12.315], [7.947, 0.73, 10.404], [7.172, 3.938, 14.523], [1.004, 10.504, 11.293], [4.617, 9.996, 6.473], [5.6, 1.878, 5.958], [1.66, 4.864, 8.739], [2.139, 3.711, 7.707], [2.908, 5.956, 12.476], [7.883, 9.49, 12.194], [7.887, 2.31, 10.711], [2.487, 8.834, 9.611], [7.954, 4.515, 6.216], [5.805, 6.06, 10.97], [3.749, 8.804, 8.653], [10.024, 2.492, 7.638], [2.183, 3.877, 6.086], [6.58, 2.905, 10.02], [4.959, 3.397, 8.032], [0.06, 0.324, 10.038], [10.248, 5.57, 14.531], [3.728, 3.622, 5.656], [8.817, 10.15, 6.352], [9.662, 0.844, 5.621], [1.021, 2.878, 5.49], [1.15, 9.013, 8.651], [2.115, 1.718, 14.311], [6.376, 6.448, 9.496], [2.187, 6.271, 8.144], [6.974, 5.542, 11.935], [3.184, 4.714, 11.465], [5.723, 0.973, 8.431], [9.232, 8.703, 10.102], [2.498, 10.122, 10.642], [6.803, 7.678, 8.503], [1.872, 5.429, 5.677], [10.202, 9.527, 9.135], [5.679, 7.827, 7.334], [0.468, 9.342, 12.257], [5.149, 3.364, 6.404], [10.038, 2.383, 6.01], [9.385, 9.998, 7.854], [8.171, 4.303, 7.832], [5.798, 0.552, 6.849], [4.098, 2.067, 10.167], [9.48, 3.697, 8.58], [8.848, 3.365, 5.47], [1.416, 9.77, 14.812], [4.233, 8.568, 7.139], [7.914, 9.585, 10.602], [9.174, 3.118, 10.077], [7.244, 10.468, 6.469], [8.555, 5.945, 5.7], [9.135, 7.288, 6.419], [2.214, 5.461, 16.72], [5.304, 2.342, 9.192], [8.223, 7.359, 7.778], [0.26, 7.228, 6.597], [1.817, 6.752, 6.632], [8.934, 8.699, 5.618], [0.828, 0.804, 14.807], [1.092, 1.72, 22.85], [5.003, 5.27, 19.118], [3.687, 3.471, 21.765], [10.184, 8.756, 19.173], [8.935, 6.971, 21.742], [3.741, 4.064, 15.075], [2.571, 5.219, 21.47], [8.991, 7.103, 19.671], [7.816, 5.222, 21.457], [0.717, 6.778, 17.024], [5.058, 3.475, 23.238], [7.5, 10.465, 23.275], [6.352, 1.719, 22.861], [9.244, 10.75, 19.539], [3.688, 6.972, 21.762], [6.7, 3.984, 16.64], [8.933, 10.47, 21.741], [2.244, 3.468, 23.286], [4.418, 9.152, 17.235], [9.354, 9.137, 14.561], [9.482, 5.966, 15.874], [6.352, 5.22, 22.858], [10.302, 3.47, 23.217], [1.097, 5.218, 22.852], [7.339, 0.645, 14.389], [6.209, 0.518, 18.454], [4.865, 5.068, 17.066], [5.097, 1.727, 21.28], [5.098, 8.721, 21.278], [7.501, 6.971, 23.273], [2.243, 6.971, 23.279], [0.558, 4.154, 14.928], [7.817, 8.72, 21.454], [10.344, 1.724, 21.26], [0.387, 1.479, 16.18], [4.441, 10.489, 15.088], [10.345, 8.724, 21.262], [3.965, 3.611, 19.607], [3.706, 1.768, 17.226], [6.354, 8.718, 22.857], [3.404, 8.734, 15.312], [7.5, 3.472, 23.275], [1.096, 8.722, 22.85], [2.129, 8.275, 16.798], [3.686, 10.474, 21.761], [5.056, 10.474, 23.233], [8.582, 3.2, 17.082], [2.242, 10.471, 23.282], [4.593, 1.711, 18.958], [6.98, 8.717, 16.096], [7.931, 1.596, 18.452], [9.788, 8.394, 17.233], [10.303, 6.972, 23.216], [5.056, 6.972, 23.238], [9.513, 4.999, 13.174], [6.021, 10.326, 16.461], [1.198, 7.51, 18.912], [3.026, 8.767, 18.672], [6.996, 5.399, 18.344], [8.818, 5.185, 19.128], [8.934, 3.471, 21.742], [3.916, 2.096, 15.263], [2.569, 1.723, 21.467], [10.345, 5.219, 21.264], [8.248, 0.323, 16.95], [2.572, 8.724, 21.469], [5.095, 5.225, 21.279], [3.745, 10.472, 19.625], [10.3, 10.476, 23.215], [7.816, 1.72, 21.464], [3.949, 6.952, 19.433], [10.617, 3.332, 16.916], [7.824, 4.477, 12.946], [3.596, 1.381, 12.008], [10.085, 1.065, 13.735], [0.42, 8.619, 13.843], [8.711, 3.285, 19.698], [8.636, 9.211, 16.194], [4.006, 6.822, 15.289], [0.673, 6.926, 14.294], [1.23, 10.124, 19.169], [6.255, 2.971, 18.378], [0.694, 3.129, 12.926], [3.184, 8.522, 13.225], [5.042, 2.091, 13.468], [8.607, 10.383, 13.521], [0.419, 1.14, 19.587], [10.441, 5.127, 18.05], [5.992, 2.202, 15.907], [2.084, 4.646, 10.259], [0.625, 2.482, 18.575], [6.656, 2.204, 14.131]]}, "run_times": ["melt and quench of 2 cells with the learned potential PET-MAD, 64 runs (164 atoms): 2,008 to 5,995 s each on 4 vCPUs (AMD EPYC, Intel Xeon).", "r²SCAN relaxation, 128 runs (164 atoms): 88 to 833 s each on 16 vCPUs (AMD EPYC, Intel Xeon).", "HSE06 single point, 4 runs (164 atoms): 411 to 614 s each on 16 vCPUs (AMD EPYC)."]}